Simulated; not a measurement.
{"formula": "Ta3CoAl2C", "space_group": "Fd-3m", "property": "Bader charges", "method": {"name": "r²SCAN, with Bader's analysis of the density", "program": "our DFT code", "known_error": "In our tests on over 100 crystals, our DFT code's and VASP's mean charges of an element differed by 0.01 e in the median, and by about 0.3 e at most, in perchlorates, where our DFT code's match a calculation with all the electrons."}, "notes": ["A Bader charge is not an oxidation state: in a salt it's usually smaller, and in an alloy it also counts how the atoms share the space.", "Our own script averages the atoms' charges, and gives any maximum of the density on a bond between two like atoms of a non-metal or metalloid to those atoms.", "Electrons between the atoms, as in an electride, count as an atom's unless the density has a maximum there.", "The values leave out spin–orbit coupling."], "values": {"mean_charges_e": {"Ta": 0.98, "Co": -2.9, "Al": 1.03, "C": -2.11}, "mean_basin_volumes_Å3": {"Ta": 14.9, "Co": 22.1, "Al": 9.0, "C": 11.1}}, "structure": {"origin_choice": 2, "cell": {"a": 11.536}, "sites": [["Ta", "48f", 0.4359, 0.125, 0.125], ["Co", "16c", 0, 0, 0], ["Al", "32e", 0.2065, 0.2065, 0.2065], ["C", "16d", 0.5, 0.5, 0.5]], "relaxed_in": "r²SCAN", "starting_structure": "a calculated one from the Materials Project"}, "ground_state": {"method": "r²SCAN", "program": "our DFT code", "energy_above_hull_meV_per_atom": 0, "magnetic_order": "none"}, "run_times": {"this_property": ["Our DFT code, r²SCAN single point with Bader charges (28 atoms, 6×6×6 k-mesh): 71 s on 4 vCPUs (AMD EPYC)."]}}